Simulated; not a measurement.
{"property": "adsorption energy", "adsorbate": "Hacac", "adsorbate_name": "acetylacetone (enol)", "adsorbate_formula": "C5H8O2", "surface": "bare Rh(111)", "series": ["Adsorption of the β-diketones on bare Rh(111), changing the end groups", "Adsorption of Hacac on the close-packed faces of bare metals, changing the metal"], "definition": "The energy of the slab with one adsorbate, less those of the relaxed clean slab and the free adsorbate, so that a negative one means binding. It has no zero-point, thermal or spin–orbit term.", "method": "Plane-wave PAW DFT, with a dipole correction and Gaussian smearing of 0.2 eV, extrapolated to none. r²SCAN+rVV10 relaxed the slabs at a cutoff of 570 eV with a shifted 2×2 mesh, and their energies are single points with a Γ-centred 3×3 mesh. rev-vdW-DF2 and vdW-DF2 each relaxed the lowest structure and its references again, with no search of its own (so a looser form may be lower in it) and with the slab scaled to its own lattice, at 510 eV (570 for vdW-DF2). The free adsorbate is in a box, at Γ with 0.01 eV of smearing, relaxed from a conformer that the learned potential OrbMol chose. The DFT code's cutoffs are the middle of a smooth edge, and its single points have its search for lower electronic states. The slab's runs have no spin, though r²SCAN+rVV10 would lower the clean one's free energy at this smearing by 0.10 eV by making it magnetic, which is probably an artefact.", "slab": "The slab was cut from the bulk crystal, with 4 atomic layers. The lowest 2 are held at the bulk's places. Its cell has 64 Rh, and one adsorbate on one side, which is 1.01 per nm².", "search": "The learned potential PET-MAD with D3 and another learned potential proposed poses from 240 starts and 48 further moves. DFT took a few steps in 10 trials, and went on to relax 3. The search was for the whole molecule, and didn't look for its reactions, whose products may lie much lower. Starts were put in contact, so a barrier may lie between the gas and a structure here.", "known_errors": "Against 16 measured energies of NH₃ and small organic molecules on Cu, Ag, Au and Pt, r²SCAN+rVV10 failed our check. It missed them by 0.22 eV on average (31% of their mean), always binding too strongly, and changes between like cases by 0.22 eV (42%). The other methods' errors in the energies were 11% in rev-vdW-DF2, 34% in vdW-DF2 and 55% in RPBE (4 cases). Against the RPA on its own structures, on Cu, Ru, Mo and TiN, r²SCAN+rVV10 bound molecules more strongly by 0.42 eV on average (44%, in 38 cases), and atoms and radicals by 0.45 eV (12%, in 17). rev-vdW-DF2 did so by 21% and 13%. In 70 random cases, two searches that were at least as thorough as this one differed by over 0.05 eV in five (by up to 1.2 eV, or about 50%), and in a sixth only one of them found a minimum with the molecule whole. So a lower structure is missed in a few per cent or more. In 25 cases, 1.3 to 2 times the area moved the energy by 0.02 eV on average (1%), and 0.19 at most. On ten metallic faces two more held layers moved CO's and O's energies by 0.06 eV on average (2%), and by 0.13 at most.", "adsorption_energy_eV": {"r²SCAN+rVV10": -2.02, "rev-vdW-DF2": -1.59, "vdW-DF2": -0.53}, "agreement": "The 3 functionals agree on the sign. They span 1.49 eV, or 74% of r²SCAN+rVV10's value.", "log10_of_the_desorption_rate_per_s": {"about": "Only an estimate, which takes the binding energy for the barrier. Its prefactor of 1e16 per second is assumed, and could be off by two or three powers of ten. Each 0.1 eV of error in the energy is about another, and r²SCAN+rVV10 mostly binds too strongly, so the true rate is probably higher, and may lie outside the range. A reaction may come first.", "150 °C": {"r²SCAN+rVV10": -8, "range_over_the_functionals": [-8, 10]}, "300 °C": {"r²SCAN+rVV10": -2, "range_over_the_functionals": [-2, 11]}}, "in_r²SCAN+rVV10": {"geometry": {"about": "A bond here is a distance within 0.4 Å of the sum of two covalent radii, or 0.3 Å with H.", "binding": "3 of its C are each bonded to 1 Rh of the surface; 2 of its O are each bonded to 1 Rh of the surface.", "bonds_to_the_surface": {"adsorbate C (which had bonds to 2 C and 1 O) to surface Rh": {"ang": [2.12, 2.16], "bond_index_ICOBI": [0.45, 0.49]}, "adsorbate O (which had bonds to 1 C) to surface Rh": {"ang": [2.05], "bond_index_ICOBI": [0.36]}, "adsorbate C (which had bonds to 2 C and 1 H) to surface Rh": {"ang": [2.17], "bond_index_ICOBI": [0.36]}, "adsorbate O (which had bonds to 1 C and 1 H) to surface Rh": {"ang": [2.33], "bond_index_ICOBI": [0.17]}}, "height_of_its_lowest_O_over_the_outermost_Rh_ang": 1.98, "its_most_changed_bonds_free_and_adsorbed_ang": {"C–O": [[1.254, 1.364], [1.312, 1.399]], "C–C": [[1.376, 1.435], [1.426, 1.471], [1.486, 1.497], [1.501, 1.51]], "O–H": [[1.036, 1.007]]}, "largest_move_in_the_slab_but_for_H_ang": {"Rh": 0.17}, "shortest_distance_to_its_periodic_images_ang": 4.19}, "parts_of_the_energy_eV": {"straining_the_slab": 0.3, "straining_the_adsorbate": 1.74, "between_its_periodic_images_without_the_slab": -0.01, "joining_the_two_in_those_shapes": -4.05}, "rVV10's_term_within_the_whole_eV": -0.77, "bader_charges_e": {"net_on_the_adsorbate's_atoms": -0.44, "at_its_closest_bonds_before_and_after": {"adsorbate O (which had bonds to 1 C)": [-1.2, -1.09], "adsorbate C (which had bonds to 2 C and 1 O)": [0.68, 0.45], "adsorbate C (which had bonds to 2 C and 1 H)": [-0.05, -0.1], "adsorbate O (which had bonds to 1 C and 1 H)": [-1.2, -1.13]}}, "dipole_of_the_free_adsorbate_debye": 3.12, "work_function_clean_and_covered_eV": [5.23, 4.36], "d_band_centre_of_the_clean_site_from_the_fermi_level_eV": {"Rh": -1.91}, "other_relaxed_structures": [{"binding": "3 of its C are each bonded to 1 Rh of the surface; 2 of its O are each bonded to 1 Rh of the surface.", "closest_bonds": ["adsorbate C (which had bonds to 2 C and 1 O) to surface Rh, 2.12 Å", "adsorbate C (which had bonds to 2 C and 1 H) to surface Rh, 2.15 Å"], "energy_from_the_same_zero_eV": -1.97}], "structure": {"about": "In Å, from the slab's nearest atom, with z along the outward normal.", "cell_ang": [[10.714, 0.0, 0.0], [-5.357, 9.279, 0.0], [0.0, 0.0, 27.0]], "adsorbate": ["C -1.75 -2.00 3.04", "C -0.63 -1.66 2.09", "O -0.38 -0.32 1.99", "C 0.58 -2.49 2.13", "C 1.92 -1.97 2.17", "C 3.03 -2.73 2.83", "O 2.14 -0.59 2.24", "H -1.98 -3.06 3.02", "H -2.65 -1.44 2.77", "H -1.46 -1.72 4.06", "H 0.45 -3.50 2.50", "H 3.05 -2.48 3.90", "H 2.90 -3.81 2.71", "H 4.01 -2.44 2.41", "H 1.22 -0.20 2.25"], "nearest_atoms_of_the_slab": ["Rh 0.00 0.00 0.00", "Rh 1.46 -2.42 0.15", "Rh -1.26 -2.34 0.14", "Rh 2.75 -0.05 0.06", "Rh 4.13 -2.39 -0.02", "Rh 0.06 -4.72 -0.02", "Rh 2.75 -4.72 -0.03", "Rh -2.66 -0.03 -0.02", "Rh -3.94 -2.38 -0.01", "Rh 1.41 2.30 -0.02", "Rh -1.30 2.29 -0.02", "Rh -2.61 -4.68 -0.01", "Rh 5.43 -4.70 -0.02", "Rh 5.42 -0.05 -0.01"]}}, "as_the_other_functionals_relaxed_it": {"rev-vdW-DF2": {"lattice_longer_by_percent": 0.6, "bond_from_its_C_to_Rh_ang": 2.14}, "vdW-DF2": {"lattice_longer_by_percent": 4.3, "binding": "1 of its O is bonded to 1 Rh of the surface; 3 of its C are each bonded to 1 Rh of the surface.", "bond_from_its_O_to_Rh_ang": 2.15}}, "orbital_levels_from_the_vacuum_eV": {"about": "An empty level within 1.2 eV of the vacuum is left out.", "r²SCAN+rVV10": {"free_adsorbate": {"highest_filled": -6.14, "lowest_empty": -2.11}}}, "runs_below": "They are those on the slab with its adsorbate, and any that ran out of memory. The references' had like inputs, and are left out with their warnings. The first steps were stopped after six on purpose, which the DFT code can call a failure.", "run_times": ["relaxations with a learned potential, and not DFT (79 atoms): 51 s on one shared H100.", "search for poses with the learned potential PET-MAD-S 1.6.0 and D3 (79 atoms): 803 s on 16 vCPUs (Intel Xeon).", "r²SCAN+rVV10 first steps from several poses in the DFT code, 3 runs (79 atoms): 459 to 920 s each on 8 vCPUs (AMD EPYC).", "r²SCAN+rVV10 relaxation, 2 runs (79 atoms): 263 to 356 s each on 8 vCPUs (AMD EPYC).", "r²SCAN+rVV10 single point, 2 runs (79 atoms): 344 to 894 s each on 8 vCPUs (AMD EPYC).", "rev-vdW-DF2 relaxation (79 atoms): 191 s on 8 vCPUs (AMD EPYC).", "rev-vdW-DF2 single point (79 atoms): 139 s on 8 vCPUs (AMD EPYC).", "vdW-DF2 relaxation (79 atoms): 502 s on 8 vCPUs (AMD EPYC).", "vdW-DF2 single point (79 atoms): 142 s on 8 vCPUs (AMD EPYC)."]}